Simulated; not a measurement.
{"formula": "Sr6CaHf(BO3)6", "space_group": "R-3", "property": "point defect", "of": {"defect": "Li on Ca's site"}, "method": {"name": "r²SCAN supercell at one k-point, searched from several starting structures in PBEsol, corrected for its size, and set against HSE06's band edges", "program": "VASP 6.6.1, with our DFT code for the band edges and the permittivity, and pydefect 0.10.1 for the correction", "known_error": "Twenty-four acceptors' levels were 0.26 eV from measured ones on average, and mostly too deep; formation energies were 0.5 eV off for Schottky and Frenkel pairs, nearly all in halides, and a like calculation of neutral oxygen vacancies was 0.8 eV off."}, "notes": ["Charges from +3 to −1 were calculated, in a supercell of 128 atoms whose images lie 12.3 Å apart. There, at one mean-value k-point, away from Γ, VASP relaxed 17 defect structures with PBEsol, and then, with r²SCAN, the best at each charge that the defect held. A relaxation stops, often at its first step in the second functional, once it is predicted to gain under 4 meV more in the first or 8 meV in the second, and that gain is counted. One that runs out of steps may have up to 50 meV left. The size correction (after Kumagai and Oba) uses a static permittivity of 11.5 to 11.7 by axis.", "The remaining notes are on the crystal's structure and ground state.", "The gap in r²SCAN is typically 20 to 30% too narrow, by our tests."], "structure": {"cell": {"a": 12.291, "c": 9.325}, "sites": [["Sr", "18f", 0.0362, 0.4666, 0.3128], ["Ca", "3a", 0, 0, 0], ["Hf", "3b", 0, 0, 0.5], ["B", "18f", 0.0597, 0.1961, 0.2376], ["O", "18f", 0.0068, 0.2641, 0.1906], ["O", "18f", 0.0345, 0.8669, 0.1538], ["O", "18f", 0.0437, 0.1587, 0.3825]], "relaxed_in": "r²SCAN", "starting_structure": "a calculated one from the Materials Cloud three-dimensional crystals database, as copied in the data set Massive Atomic Diversity"}, "values": {"host_band_gap_eV": 6.46, "stable_charges": [1, -1], "further_charges_may_be_stable": true, "transition_levels": [{"charges": "+1/-1", "above_valence_band_eV": 0.89, "below_conduction_band_eV": 5.58}], "formation_energy_with_fermi_level_at_valence_band_top_eV": {"+2": 1.94, "+1": 1.69, "0": 2.64, "-1": 3.46}, "formation_energy_with_fermi_level_in_mid_gap_eV": 0.23, "growth_for_these_energies": {"favours_the_defect": "most", "chemical_potentials_from_elements_at_0_K_eV": {"Li": -2.95, "Ca": -6.05}, "in_equilibrium_with": ["O₂ gas at 1000 K and 1 bar", "solid Sr₃(BO₃)₂ from the Materials Project", "solid SrHf(BO₃)₂ from OQMD", "solid LiSrBO₃ from the Materials Project", "solid Li₂Sr₄B₁₂O₂₃ from the Materials Project"]}}, "ground_state": {"method": "r²SCAN", "program": "our DFT code", "energy_above_hull_meV_per_atom": 0, "magnetic_order": "none"}, "notes_on_the_results": {"notes": ["Aligned by the mean electrostatic potential, HSE06's valence-band top lies 0.84 eV below r²SCAN's, and its conduction-band bottom 0.32 eV above r²SCAN's, whose gap is 5.30 eV with the supercell's settings. These values leave out spin–orbit coupling, which narrows the ground state's gap by 0.03 eV. Unless it is said below, a deep level stays put while those edges move, so its depth changes by that edge's shift.", "The level (+1/−1) takes more than one electron at once, but there the charge 0 lies 0.06 eV higher, so near that a negative U isn't shown.", "At a charge of −1, it has 6 O at 2.32 to 2.40 Å, where Ca had 6 O at 2.37 Å. At a charge of +1, it has 4 O at 2.03 to 2.23 Å, where Ca had 6 O at 2.37 Å (of which 2 O are now 2.67 to 2.99 Å away), and lies 0.7 Å off the site, and one B atom has moved 1.1 Å towards the defect's site, and two O have formed a bond of 1.54 Å.", "The following capture's numbers are only for information, and aren't settled, since its level may in truth be shallow. At a charge of 0 the defect can capture an electron from the conduction-band bottom, which frees 5.64 eV. The atoms then move, by 5.9 amu^½ Å in mass-weighted distance, and give 2.57 eV to phonons, so the emission peaks at 3.06 eV. Of that relaxation, 0.40 eV is the correction for the cell's size, mostly for the ions' polarisation beyond it. The motion and its forces are only those within the cell. By the forces that set off that motion, the phonons' mean energy is 61 meV, and so the Huang–Rhys factor is 42. That makes the band 0.93 eV wide at half its height in the cold, and 1.02 eV at 300 K. The two states' parabolas cross 0.91 eV up, which is the classical barrier to capture without light. Any error in HSE06's gap passes into these energies. This capture is at the level (0/−1), 0.83 eV above the valence-band top and 5.64 eV below the conduction-band bottom. That isn't among the levels above, since the state at a charge of 0 misses being stable by 0.06 eV where it comes nearest. In that state, with one unpaired electron and 92% of the atoms' spin on two O, it has 5 O at 2.08 to 2.53 Å, where Ca had 6 O at 2.37 Å (of which 1 O is now 2.87 Å away), and lies 0.5 Å off the site, and one B atom has moved 0.8 Å towards the defect's site.", "O₂ is taken as no richer than at 1000 K and 1 bar, and all else is at 0 K. With the Fermi level less than 3.00 eV below the conduction-band bottom its energy is below zero, so it would form until it had pushed the Fermi level back.", "At a charge of +2, where it isn't stable, the last carriers may be the band's own, which only so small a cell holds near the defect. This Li has no valence electron left to give once the defect's charge is −1, so at +1 the further holes are on the host's atoms. Only the nearest neighbours are listed, so longer bonds may be left out. HSE06 often makes so wide a gap too narrow, by a few tenths of an eV or, in the widest, by over 2 eV, so levels may lie further from one edge or both than is given, and one just inside the true gap may be missed. The edges' error also passes into the formation energies of charged states, and of those with a shallow or localised carrier."]}, "run_times": {"this_property": ["Our DFT code, HSE06 single point with band energies (32 atoms, 3×3×3 k-mesh, bands at 1 k-point): 1.8 min on 16 vCPUs (AMD EPYC).", "Our DFT code, r²SCAN single point with band energies (32 atoms, 54 k-points, bands at 4 k-points): 8 s on 16 vCPUs (AMD EPYC).", "Our DFT code, r²SCAN DFPT Γ-point phonons, permittivity and Born charges with their ground state (32 atoms, 3×3×3 k-mesh, further k-points of its own for the field's response): 65 s on 16 vCPUs (AMD EPYC).", "pydefect, finite-size charge corrections, 19 runs: 2 to 3 s each on 4 vCPUs, summing to 48 s.", "Its runs, timed or not, include those on the perfect crystal, and any on an element, but not those behind its hull of competing phases."]}}